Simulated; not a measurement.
{"formula": "YIn2Sn", "space_group": "P4/mmm", "property": "optical response and colour of a metal", "method": {"name": "r²SCAN", "program": "dft", "known_error": "In our tests on 21 metals, its reflectance near 633 nm missed the measured one by 4 percentage points in the median, but by 19 to 28 in copper, TiN and AuAl₂, and in an earlier test by 38 in VN."}, "notes": ["The spectrum is that of independent particles, without local fields or spin–orbit coupling. The free electrons' damping isn't calculated, but taken as 0.1 eV. The transitions between bands are smeared by 0.1 eV, and their lifetimes, which would smooth peaks and dips, are left out.", "A reflectance is a flat surface's at normal incidence, and the colour is that of its mirror reflection in daylight. They and ε are means over polarisations. The film is free-standing and has that mean ε, and the sunlight is AM1.5G. The sphere is far smaller than the wavelength, and a value for a range is a mean over photon energy. The dip is the lowest clear local minimum from 390 to 750 nm, and its place is only rough.", "The lowest plasmon is taken as the first energy at which ε₁ rises through zero with an ε₂ under 2, or under 5 if that zero is sharp. The strongest peak of energy loss can lie far higher. Over 8 eV ε₁ often grazes zero, so the plasmon can be many eV wide, and another zero could have counted. Its energy hasn't been tested against measurement.", "The remaining notes are on the crystal's structure and ground state.", "r²SCAN puts grey tin, the reference for Sn, about 0.1 eV per atom too far below white tin, the metal (against the real difference in Mehl et al., arXiv:2010.07168). So a metal's formation energy can be about 0.1 eV too high for each Sn atom, as our fit to measured intermetallics also finds, with a wide scatter. That changes its energy above the hull only where elemental Sn is a competing phase."], "structure": {"cell": {"a": 4.554, "c": 4.832}, "sites": [["Y", "1a", 0, 0, 0], ["In", "2e", 0, 0.5, 0.5], ["Sn", "1c", 0.5, 0.5, 0]], "relaxed_in": "r²SCAN", "starting_structure": "a calculated one, made by putting other elements into a structure from the Materials Project or the Crystallography Open Database and relaxing it with the learned potential PET-OMat"}, "values": {"unscreened_plasma_energy_of_free_electrons_eV": 6.77, "least_unscreened_plasma_energy_over_polarisations_eV": 6.66, "polarisation_of_plasmon_and_onset": "none, as they are those of the mean ε", "lowest_plasmon_eV": 12.72, "interband_onset_eV": null, "reflectance_percent": {"450 nm": 70, "550 nm": 70, "633 nm": 69, "650 nm": 68}, "permittivity_at_633_nm": {"ε1": -13, "ε2": 27}, "dip_in_reflectance": {"wavelength_nm": 670, "reflectance_percent": 68}, "interband_ε2": {"0.5 eV": 84, "0.75 eV": 64, "1 eV": 39, "1.25 eV": 26, "1.5 eV": 25, "2 eV": 26, "3 eV": 10, "5 eV": 6.4}, "plasmonic_quality_−ε1/ε2_at_633_nm": 0.49, "colour_CIELAB": {"L*": 87, "a*": -1, "b*": 0, "C*": 1}, "sunlight_absorbed_by_an_opaque_piece_percent": 26, "daylight_through_a_10_nm_film_percent": 17, "width_of_hyperbolic_range_eV": 0.0, "absorption_of_a_small_sphere_in_water_um2_per_um3": {"400 to 700 nm": 12, "700 to 1350 nm": 3.5}, "mean_interband_ε2_from_800_to_2500_nm": 45}, "ground_state": {"method": "r²SCAN", "program": "dft", "energy_above_hull_meV_per_atom": 13, "magnetic_order": "none"}, "notes_on_the_results": {"notes": ["The free electrons' plasma energy is 6.77 eV (6.7 across c and 7.0 along c). With the transitions between bands, the lowest plasmon lies at 12.72 eV, where the mean ε₁ rises through zero and ε₂, with the free electrons' part, is 0.18.", "The mean ε₂ of the transitions between bands is already over 1 at 0.3 eV, the lowest energy that is looked at, so no onset is given. A clear window, in which it stays under 1 just above the plasmon, is looked for only where the plasmon lies under 5 eV.", "At 633 nm, depending on the polarisation, it reflects 67% across c and 71% along c, a contrast of 4 points.", "The absorption of a small sphere of it in water has no strong, clear peak between 0.5 and 5 eV, but rises to 76 μm² per μm³ by 5 eV. The sphere's plasmon needs ε₁ near −3.5 and a small ε₂."]}, "run_times": {"this_property": ["r²SCAN single point with independent-particle optics (4 atoms, 588 k-points, 34 empty bands): 3.9 min on 4 vCPUs (AMD EPYC)."]}}